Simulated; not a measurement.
{"formula": "C16H14N4OS", "space_group": "P-1", "property": "Bader charges", "method": {"name": "r²SCAN+rVV10, with Bader's analysis of the density", "program": "our DFT code", "known_error": "In our tests on over 100 crystals, our DFT code's and VASP's mean charges of an element differed by 0.01 e in the median, and by about 0.3 e at most, in perchlorates, where our DFT code's match a calculation with all the electrons."}, "notes": ["Sites are numbered by element in the order of the structure's list, and are given only where an element's atoms differ by 0.05 e or more.", "A Bader charge is not an oxidation state: in a salt it's usually smaller, and in an alloy it also counts how the atoms share the space.", "Our own script averages the atoms' charges, and gives any maximum of the density on a bond between two like atoms of a non-metal or metalloid to those atoms.", "The remaining notes are on the crystal's structure and ground state.", "In a crystal of molecules, the gap in r²SCAN+rVV10 was typically 35 to 45% narrower than by G₀W₀ in our tests."], "caution": "The crystal's structure or ground state is in some doubt; see the notes after the results.", "structure": {"cell": {"a": 7.691, "b": 10.31, "c": 9.912, "alpha": 90.1, "beta": 102.1, "gamma": 112.38}, "sites": [["C", "2i", 0.0074, 0.3181, 0.0278], ["C", "2i", 0.1064, 0.3782, 0.413], ["C", "2i", 0.1267, 0.2687, 0.4861], ["C", "2i", 0.1886, 0.628, 0.3818], ["C", "2i", 0.2071, 0.7233, 0.0074], ["C", "2i", 0.2213, 0.5181, 0.4653], ["C", "2i", 0.2538, 0.897, 0.3282], ["C", "2i", 0.2607, 0.2983, 0.6122], ["C", "2i", 0.2942, 0.6576, 0.9361], ["C", "2i", 0.3428, 0.9868, 0.769], ["C", "2i", 0.3298, 0.8327, 0.1085], ["C", "2i", 0.3568, 0.5473, 0.5914], ["C", "2i", 0.3884, 0.1831, 0.9413], ["C", "2i", 0.3758, 0.4369, 0.6645], ["C", "2i", 0.4686, 0.1145, 0.8671], ["C", "2i", 0.494, 0.7027, 0.9632], ["H", "2i", 0.0013, 0.3576, 0.3156], ["H", "2i", 0.0447, 0.2419, 0.092], ["H", "2i", 0.0638, 0.3211, 0.9352], ["H", "2i", 0.0792, 0.4217, 0.0856], ["H", "2i", 0.0387, 0.1605, 0.4465], ["H", "2i", 0.2035, 0.5707, 0.8587], ["H", "2i", 0.3269, 1.011, 0.6607], ["H", "2i", 0.1987, 0.9436, 0.7895], ["H", "2i", 0.2329, 0.1436, 0.9261], ["H", "2i", 0.2747, 0.2127, 0.6701], ["H", "2i", 0.4022, 0.9055, 0.7796], ["H", "2i", 0.4402, 0.3495, 0.0927], ["H", "2i", 0.4469, 0.6551, 0.633], ["H", "2i", 0.5198, 0.5423, 0.2374], ["O", "2i", 0.063, 0.6062, 0.2785], ["N", "2i", 0.1169, 0.0324, 0.2417], ["N", "2i", 0.1723, 0.9812, 0.3608], ["N", "2i", 0.1597, -0.0172, 0.1388], ["N", "2i", 0.2481, 0.8978, 0.1907], ["S", "2i", 0.3585, 0.8078, 0.4451]], "relaxed_in": "r²SCAN+rVV10", "starting_structure": "a measured one from the Crystallography Open Database"}, "values": {"mean_charges_e": {"C": 0.12, "H": 0.06, "O": -1.19, "N": -0.43, "S": 0.2}, "charges_of_unlike_sites_e": {"C1": -0.03, "C2": -0.03, "C3": -0.01, "C4": 0.98, "C5": 0.02, "C6": -0.02, "C7": 0.89, "C8": -0.03, "C9": -0.04, "C10": -0.04, "C11": 0.29, "C12": -0.03, "C13": -0.02, "C14": -0.02, "C15": 0.01, "C16": -0.05, "H1": 0.08, "H2": 0.05, "H3": 0.05, "H4": 0.03, "H5": 0.1, "H6": 0.09, "H7": 0.04, "H8": 0.06, "H9": 0.08, "H10": 0.07, "H11": 0.03, "H12": 0.04, "H13": 0.06, "H14": 0.05, "N1": -0.1, "N2": -0.68, "N3": -0.06, "N4": -0.88}, "mean_basin_volumes_Å3": {"C": 10.2, "H": 6.6, "O": 16.4, "N": 13.0, "S": 24.5}}, "ground_state": {"method": "r²SCAN+rVV10", "program": "our DFT code", "energy_above_hull_meV_per_atom": 264, "magnetic_order": "none"}, "notes_on_the_results": {"notes": ["The remaining notes are on the crystal's structure and ground state.", "The crystal's relaxation moved far from the starting structure.", "Its volume ends 9% smaller and its cell's c ends 11% shorter than in the measured structure from which it began. The calculation leaves out thermal and zero-point expansion."]}, "run_times": {"this_property": ["Our DFT code, r²SCAN+rVV10 single point with Bader charges (72 atoms, 60 k-points): 64 s on 16 vCPUs (Intel Xeon)."]}}